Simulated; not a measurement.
{"formula": "RhSb", "space_group": "Pnma", "property": "orbital make-up of the electronic states", "method": {"name": "r²SCAN, with Löwdin's projections of the states", "program": "our DFT code", "known_error": "In our tests on 61 crystals, our DFT code and VASP agreed within 0.05 eV on a centre and 1 point on a share nine times in ten, but another choice of orbitals often changes a share by 10 to 60% of itself, and typically moves a centre by 0.1 eV, or by 0.3 for an early metal's d and 0.7 for a metal's p."}, "notes": ["Our DFT code projects the states on free atoms' orbitals, made orthogonal by Löwdin's method, and our own script averages over energy, so counts and shares are approximate.", "A shell's centre is the mean energy of the middle 80% of its filled states, over all its element's atoms, and its marks are the means around their 10% and 90% points. Its count includes its share of the bonds, so a formally empty shell has one too.", "Energies are from the Fermi level, and states are counted down to −12 eV, or −17 for Sb 5s and Sb 5p. A shell may have gaps between its marks, so its centre is a mean and needn't be a level. Weight in a distant band can pull a mark far out, and the centre too.", "Densities of states are of both spins, and are converged to about 5%, except beside narrow peaks and in dips. Those at the Fermi level are averaged over about 0.1 eV, so beside a steep edge they take in its tail.", "The rest of the states lies in shells that aren't named, such as most elements' outer s, or in no orbital, as between the atoms. Most metals' empty p shells aren't projected on, so their neighbours' counts and shares take in part of that weight.", "These states are calculated without spin–orbit coupling, which would split Sb 5p."], "values": {"filled_shells": {"Rh 4d": {"electrons_per_atom": 8.5, "centre_eV": -3.04, "lower_mark_eV": -5.2, "upper_mark_eV": -1.4}, "Sb 5s": {"electrons_per_atom": 1.6, "centre_eV": -10.43, "lower_mark_eV": -12.0, "upper_mark_eV": -5.6}, "Sb 5p": {"electrons_per_atom": 3.2, "centre_eV": -4.43, "lower_mark_eV": -7.0, "upper_mark_eV": -1.6}}, "states_at_the_fermi_level_per_eV_per_atom": 0.37, "mean_states_per_eV_per_atom_in_ranges_from_the_fermi_level": {"−1.5 to 0 eV": 0.45, "−0.3 to 0 eV": 0.38, "0 to 0.3 eV": 0.39, "0 to 1.5 eV": 0.48}, "shares_at_the_fermi_level_percent": {"Rh 4d": 61, "Sb 5p": 26, "Sb 5s": 9, "the rest": 4}, "states_at_the_fermi_level_per_eV_per_atom_of_its_element": {"Rh 4d": 0.45, "Sb 5s": 0.064, "Sb 5p": 0.2}}, "structure": {"cell": {"a": 6.005, "b": 3.876, "c": 6.403}, "sites": [["Rh", "4c", 0.0051, 0.25, 0.1961], ["Sb", "4c", 0.1978, 0.25, 0.5901]], "relaxed_in": "r²SCAN", "starting_structure": "a measured one from the Crystallography Open Database"}, "ground_state": {"method": "r²SCAN", "program": "our DFT code", "energy_above_hull_meV_per_atom": 0, "magnetic_order": "none"}, "notes_on_the_results": {"notes": ["Within 1.5 eV of the Fermi level the density of states, per eV and atom and averaged over about 0.1 eV, is highest (1.23) at the lower end of that range. Within 1.5 eV of the Fermi level it is lowest (0.18) at −0.70 eV."]}, "run_times": {"this_property": ["Our DFT code, r²SCAN single point with density of states (8 atoms, 324 k-points, 1,870-point k-mesh for the density of states): 11 s on 16 vCPUs (AMD EPYC)."]}}